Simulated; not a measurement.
{"formula": "ScTa2O6", "space_group": "P321", "property": "plasma frequency and Fermi velocity", "method": {"name": "r²SCAN", "program": "The DFT code and BoltzTraP2 26.3.1", "known_error": "In our tests on 28 metals, its plasma frequencies missed the measured ones by 13% in the median and were mostly too high, most of all in the magnets Fe and FeSn, at 1.7 and 2.6 times the measured."}, "notes": ["BoltzTraP2 interpolated the bands from 230 irreducible k-points. The sums over the Fermi surface are at 300 K, without spin–orbit coupling. The plasma frequency is Drude's, unscreened. All electrons are taken to have one mean free path λ, which isn't calculated. Correlations that make electrons heavier are left out.", "These are the figures of the magnetic order that is given, and can change much with that order.", "The remaining notes are on the crystal's structure and ground state.", "Without a U, r²SCAN can turn an insulating oxide or halide with moments into a metal.", "r²SCAN can give a metal moments that are too large, or that the real one lacks, and can choose the wrong order."], "values": {"plasma_frequency_eV": 1.17, "rms_fermi_velocity_1e5_m_per_s": 1.37, "resistivity_times_mean_free_path_1e-16_ohm_m2": 57.3, "lowest_plasma_frequency_eV": 0.95, "highest_plasma_frequency_eV": 1.51, "resistivity_times_mean_free_path_along_best_axis_1e-16_ohm_m2": 31.1, "resistivity_times_mean_free_path_along_worst_axis_1e-16_ohm_m2": 98.9, "spin_polarisation_of_current_percent": 77}, "structure": {"cell": {"a": 8.858, "c": 4.58}, "sites": [["Sc", "1a", 0, 0, 0], ["Sc", "2d", "1/3", "2/3", 0.4942], ["Ta", "3e", 0.6423, 0, 0], ["Ta", "3f", 0.3097, 0, 0.5], ["O", "6g", 0.1006, 0.5382, 0.743], ["O", "6g", 0.1099, 0.8752, 0.7661], ["O", "6g", 0.2066, 0.7778, 0.2619]], "relaxed_in": "r²SCAN", "starting_structure": "a calculated one from the Alexandria database"}, "ground_state": {"method": "r²SCAN", "program": "dft", "energy_above_hull_meV_per_atom": 101, "magnetic_order": "ferromagnetic"}, "notes_on_the_results": {"notes": ["The plasma frequency is 0.95 eV in the ab plane and 1.51 along c, with a root mean square of 1.17.", "The resistivity times λ is 98.9 × 10⁻¹⁶ Ω m² in the ab plane and 31.1 along c, with a harmonic mean of 57.3.", "The mean plasma frequency is 1.10 eV for the majority spin and 0.39 eV for the minority spin, which add in squares. In these sums the two spins have 0.26 and 0.06 states per eV and atom, with root-mean-square velocities of 1.44 and 1.05 × 10⁵ m/s. With one relaxation time, the current's spin polarisation is 77%, in favour of the majority spin.", "The remaining notes are on the crystal's structure and ground state.", "The ground state's Fermi level lies about 0.5 eV above a gap of about 3.6 eV, with 3 electrons between them for every 27 atoms."]}, "run_times": {"this_property": ["r²SCAN single point with band energies, 5 runs (27 atoms, 360 k-points, spin-polarised): from 53 s (bands at 40 k-points) to 3.5 min (bands at 320 k-points) on 16 vCPUs (AMD EPYC), summing to 11 min.", "BoltzTraP2, band interpolation and Boltzmann transport, 3 runs (27 atoms, 13 bands): from 4 s (40 irreducible k-points) to 4 s (230 irreducible k-points) on 4 vCPUs (Intel Xeon), summing to 12 s.", "Together these used 2.9 vCPU-hours."]}}